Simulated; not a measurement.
{"material": "amorphous SiO₂/largely crystalline HfO₂ with an oxide layer of 75% Pr and 25% Sc", "family": "dipole layers between amorphous silica and largely crystalline hafnia", "design": {"dopant": "Pr", "codopant": "Sc", "share": 25}, "added_cations_1e14_per_cm2": {"Pr": 5.44, "Sc": 1.81}, "method": "Learned potentials made this structure. NEP89 quenched the two films, and PET-MAD relaxed them, and then, with every mass set to 25 u, melted the middle of the stack at 5000 K, held it at 3200 K for 4.5 ps, cooled it to 1400 K in 9 ps and then to 100 K, and relaxed it. r²SCAN in our DFT code at 500 eV (PAW, Γ point, dipole correction) then relaxed it for up to 12 steps, towards 0.12 eV/Å. Atoms tagged 0 stayed where the potentials put them, and those tagged 2 moved as one body. The undoped stacks' and crystalline oxides' values were calculated beforehand in our DFT code, with the same PAW files. A threshold shift is the vacuum step of a blank, which is the same stack with a layer of HfO₂, less this stack's. The learned potential is poor for open 4f shells, so it melted La in place of Pr, and only the DFT relaxation tells the two apart. There Pr is trivalent, with its 4f electrons held in the core, so their levels are left out of the gap.", "check_against_measurements": "This method missed its check: for six elements, differences between mean shifts were 0.32 V off, where 0.25 was allowed and predicting no change gives 0.44. That supports a large change's direction, and not its size. The other quantities are unchecked. No measured shift was compared for Pr. Measured with Sc alone, in other stacks: −0.05 V for a whole film of its oxide, with fixed charge taken out (Adachi et al., ECS Transactions 11(4), 157, 2007).", "limits": "There is no silicon channel, gate metal or fixed charge, and the layer was put at the interface by hand. The potentials have no explicit long-range electrostatics. PET-MAD's energies favour large dipoles more than r²SCAN's do, so it probably exaggerates differences between layers. The slab's free faces can set its gap. The melt's height is fixed by an assumed volume for each oxide, which the added thickness mostly repeats.", "note": "This is one small glass. Its step scatters from glass to glass by 0.6 to 1.2 V, depending on the layer, so only the mean of many is a prediction. A state's shares are as our DFT code divides it among the atoms, and another division would give other shares.", "caution": "Some of these results are doubtful; see the notes after them.", "zero_of_the_shifts": "The blank only adds HfO₂ to HfO₂, which should shift nothing, yet its vacuum step lies 0.26 ± 0.05 V from that of the stack with no layer, for an unknown cause. So the zero of these shifts is unsure by about that much, and those from the blank were mostly more negative than the measured ones.", "threshold_shift_of_all_cells_V": {"mean": -0.651, "standard_error": 0.072, "cells": 128, "mean_from_the_stack_with_no_layer": -0.387}, "r2SCAN": {"vacuum_step_hafnia_less_silica_eV": -2.24, "slab_gap_eV": 3.628, "highest_filled_state_shares": {"O": 0.94, "Si": 0.03, "Hf": 0.0, "Sc": 0.0, "Pr": 0.02}, "lowest_empty_state_shares": {"O": 0.39, "Si": 0.0, "Hf": 0.61, "Sc": 0.0, "Pr": 0.0}, "threshold_shift_V": 0.596, "largest_force_left_eV_per_angstrom": 0.112, "dopants": {"Pr": {"effective_coordination_number": 4.61, "oxygen_bond_angstrom": 2.374, "share_of_its_oxygens_on_Si": 0.48, "share_of_its_oxygens_on_Hf": 0.6}, "Sc": {"effective_coordination_number": 4.52, "oxygen_bond_angstrom": 2.079, "share_of_its_oxygens_on_Si": 0.1, "share_of_its_oxygens_on_Hf": 0.7}}, "Si_O_Si_bridges": 41, "oxygens_on_one_Si": 14, "O_O_bonds": 0}, "structure_from_the_learned_potentials": {"cell_angstrom": [10.5, 10.5, 29.0], "elements": "O O O O O O Si Si Si O O O Si O Si Si Si Si O O O O O Si O O O Si O O Si O O O Si O O O Si O O Si O O O O O Si Si O Si O O O O O Si O O Si O Si O Si Si Si O O Si O O O O Hf Hf O Hf Hf O O Hf O O O Hf O O O O O O O Hf O Hf O O O O O Hf Hf O O O Hf Hf Hf O Hf O Hf O O O Hf O Hf O O O O O Hf O O O O O Hf O O Hf O Hf O O O Hf O O Hf Hf O O O O O Sc O O O O O Pr O Pr Sc Pr O Pr Pr Pr O", "tags": "11001100000011010001100001110101101101101100000100001011100001010101011112222112122221212122212121222122211211112112121221211112221211111111221211111111111111111111", "positions_angstrom": [[0.72, 8.691, 14.928], [3.258, 9.165, 15.744], [2.245, 6.961, 5.816], [9.739, 0.756, 5.03], [0.577, 1.447, 10.823], [7.09, 10.113, 10.075], [4.377, 3.445, 6.598], [8.325, 4.834, 6.378], [2.793, 5.748, 6.744], [3.972, 4.904, 5.965], [1.731, 2.239, 8.668], [9.006, 8.667, 5.357], [5.787, 9.868, 13.503], [3.846, 8.069, 10.232], [6.05, 4.673, 8.606], [8.024, 0.163, 11.314], [5.438, 9.182, 6.434], [8.047, 7.608, 6.154], [8.058, 1.578, 6.8], [2.817, 2.793, 11.117], [3.23, 5.622, 10.616], [2.16, 9.079, 7.567], [0.265, 2.458, 6.606], [9.608, 6.411, 8.389], [4.755, 3.789, 8.158], [6.961, 3.825, 9.668], [3.771, 9.894, 18.364], [0.609, 10.363, 10.947], [3.973, 8.956, 5.758], [10.389, 5.999, 12.372], [6.451, 1.424, 6.678], [8.207, 1.742, 11.032], [3.626, 2.846, 15.501], [10.213, 9.863, 7.237], [9.909, 5.041, 11.141], [0.559, 4.044, 10.525], [1.187, 9.284, 5.159], [5.534, 6.054, 9.297], [5.959, 5.058, 14.488], [9.506, 5.06, 7.49], [9.423, 6.046, 9.941], [2.215, 9.156, 14.403], [5.422, 9.258, 8.077], [1.712, 4.614, 7.216], [3.032, 2.526, 6.484], [6.487, 8.022, 6.028], [5.645, 2.652, 5.966], [3.971, 6.554, 9.565], [9.346, 2.083, 5.94], [3.34, 6.514, 8.057], [2.411, 8.58, 6.031], [6.914, 4.845, 7.225], [7.246, 10.313, 12.74], [8.411, 7.38, 7.763], [0.424, 9.486, 9.637], [8.626, 4.19, 11.665], [1.485, 2.688, 10.262], [0.404, 7.352, 8.16], [8.251, 6.157, 5.441], [1.647, 2.975, 7.238], [6.047, 0.08, 5.874], [3.721, 9.464, 11.05], [5.942, 1.275, 8.211], [7.438, 3.209, 11.098], [10.173, 9.781, 5.616], [5.748, 10.445, 9.144], [8.738, 3.546, 5.456], [4.448, 0.112, 10.116], [0.667, 8.96, 8.18], [6.274, 2.993, 12.155], [2.396, 0.266, 14.106], [7.285, 5.899, 14.167], [8.123, 6.481, 19.126], [1.996, 4.414, 22.438], [8.993, 4.408, 22.444], [0.244, 0.273, 22.146], [0.249, 6.998, 23.54], [7.14, 7.98, 19.752], [5.479, 9.466, 20.338], [7.247, 5.523, 22.159], [5.184, 3.516, 16.764], [7.247, 0.274, 22.153], [5.498, 5.854, 23.97], [0.228, 2.995, 21.955], [3.745, 1.745, 23.539], [9.021, 9.091, 20.133], [1.994, 0.605, 23.956], [1.668, 5.506, 16.364], [5.493, 3.042, 23.924], [1.877, 9.461, 20.226], [2.004, 8.298, 23.902], [3.763, 8.247, 21.951], [0.24, 1.746, 23.538], [2.146, 9.896, 11.399], [3.754, 7.0, 23.539], [5.191, 1.396, 17.046], [9.0, 8.295, 23.916], [2.13, 6.897, 20.136], [2.0, 5.858, 23.962], [1.988, 3.044, 23.905], [5.499, 9.66, 22.435], [0.347, 8.08, 19.819], [8.996, 0.6, 23.964], [3.748, 0.274, 22.144], [5.504, 8.296, 23.914], [7.093, 3.001, 19.798], [1.755, 0.258, 18.471], [5.499, 4.409, 22.447], [7.567, 1.157, 19.091], [3.802, 3.134, 19.919], [2.946, 7.3, 17.813], [3.678, 8.2, 19.704], [5.49, 0.6, 23.962], [9.008, 3.741, 20.101], [1.835, 3.892, 13.889], [7.243, 1.746, 23.546], [0.409, 9.179, 18.014], [8.995, 9.659, 22.437], [5.514, 4.239, 20.375], [9.002, 5.852, 23.968], [3.753, 2.995, 21.958], [1.985, 1.312, 16.796], [3.751, 5.522, 22.154], [3.627, 0.77, 15.704], [9.971, 3.383, 15.618], [5.317, 7.259, 19.041], [10.411, 1.137, 18.937], [8.986, 3.043, 23.922], [7.241, 2.993, 21.961], [1.997, 9.664, 22.431], [2.276, 1.763, 19.712], [0.245, 5.52, 22.153], [5.72, 0.238, 18.694], [5.264, 1.786, 19.858], [0.395, 2.868, 19.798], [5.322, 5.505, 15.996], [7.026, 9.227, 18.099], [9.552, 6.824, 15.97], [2.07, 5.538, 18.515], [2.021, 4.253, 20.31], [0.243, 8.245, 21.954], [7.251, 7.0, 23.546], [1.468, 3.591, 15.74], [7.253, 8.244, 21.956], [6.375, 3.509, 15.029], [3.711, 4.141, 18.128], [0.264, 6.578, 18.447], [8.608, 0.612, 16.327], [8.901, 10.446, 18.124], [4.704, 5.018, 13.485], [0.658, 3.928, 18.148], [2.663, 7.973, 13.423], [4.698, 9.46, 12.356], [6.132, 8.731, 14.588], [8.996, 7.326, 13.917], [5.193, 0.72, 14.23], [8.304, 2.05, 14.827], [0.841, 7.535, 16.576], [9.026, 5.122, 17.526], [9.576, 10.053, 11.645], [4.134, 2.721, 12.892], [2.428, 5.832, 12.68], [5.007, 7.756, 16.55], [6.886, 3.695, 17.908]]}, "structure_after_r2SCAN": {"cell_angstrom": [10.5, 10.5, 29.0], "elements": "O O O O O O Si Si Si O O O Si O Si Si Si Si O O O O O Si O O O Si O O Si O O O Si O O O Si O O Si O O O O O Si Si O Si O O O O O Si O O Si O Si O Si Si Si O O Si O O O O Hf Hf O Hf Hf O O Hf O O O Hf O O O O O O O Hf O Hf O O O O O Hf Hf O O O Hf Hf Hf O Hf O Hf O O O Hf O Hf O O O O O Hf O O O O O Hf O O Hf O Hf O O O Hf O O Hf Hf O O O O O Sc O O O O O Pr O Pr Sc Pr O Pr Pr Pr O", "tags": "11001100000011010001100001110101101101101100000100001011100001010101011112222112122221212122212121222122211211112112121221211112221211111111221211111111111111111111", "positions_angstrom": [[0.816, 8.628, 14.626], [3.396, 9.06, 15.385], [2.245, 6.961, 5.816], [9.739, 0.756, 5.03], [0.66, 1.461, 10.885], [7.129, 10.044, 10.01], [4.377, 3.445, 6.598], [8.325, 4.834, 6.378], [2.793, 5.748, 6.744], [3.972, 4.904, 5.965], [1.731, 2.239, 8.668], [9.006, 8.667, 5.357], [5.916, 9.82, 13.39], [3.931, 8.065, 10.166], [6.05, 4.673, 8.606], [8.109, 0.138, 11.18], [5.438, 9.182, 6.434], [8.047, 7.608, 6.154], [8.058, 1.578, 6.8], [2.905, 2.846, 10.996], [3.164, 5.624, 10.513], [2.16, 9.079, 7.567], [0.265, 2.458, 6.606], [9.608, 6.411, 8.389], [4.755, 3.789, 8.158], [6.943, 3.794, 9.657], [3.612, 9.846, 17.931], [0.678, 10.37, 10.932], [3.973, 8.956, 5.758], [10.329, 5.995, 12.327], [6.451, 1.424, 6.678], [8.316, 1.689, 10.8], [3.582, 2.718, 15.173], [10.213, 9.863, 7.237], [9.896, 5.012, 11.111], [0.595, 4.061, 10.521], [1.187, 9.284, 5.159], [5.551, 6.044, 9.311], [5.865, 4.986, 14.134], [9.506, 5.06, 7.49], [9.379, 6.013, 9.924], [2.314, 9.047, 14.086], [5.422, 9.258, 8.077], [1.712, 4.614, 7.216], [3.032, 2.526, 6.484], [6.487, 8.022, 6.028], [5.645, 2.652, 5.966], [3.986, 6.547, 9.539], [9.346, 2.083, 5.94], [3.34, 6.514, 8.057], [2.411, 8.58, 6.031], [6.914, 4.845, 7.225], [7.331, 10.386, 12.63], [8.411, 7.38, 7.763], [0.435, 9.524, 9.618], [8.664, 4.082, 11.621], [1.523, 2.705, 10.247], [0.404, 7.352, 8.16], [8.251, 6.157, 5.441], [1.647, 2.975, 7.238], [6.047, 0.08, 5.874], [3.778, 9.422, 11.008], [5.942, 1.275, 8.211], [7.5, 3.113, 11.008], [10.173, 9.781, 5.616], [5.768, 10.436, 9.125], [8.738, 3.546, 5.456], [4.492, 0.121, 10.118], [0.667, 8.96, 8.18], [6.445, 2.74, 12.142], [2.482, 0.182, 13.836], [7.161, 5.813, 13.741], [8.007, 6.43, 18.715], [1.811, 4.284, 22.027], [8.808, 4.278, 22.033], [0.059, 0.143, 21.735], [0.064, 6.868, 23.128], [6.998, 7.877, 19.361], [5.285, 9.344, 19.947], [7.062, 5.393, 21.748], [5.061, 3.494, 16.427], [7.062, 0.144, 21.742], [5.314, 5.724, 23.559], [0.044, 2.864, 21.544], [3.56, 1.615, 23.128], [8.843, 8.995, 19.77], [1.809, 0.475, 23.545], [1.498, 5.375, 15.988], [5.308, 2.912, 23.512], [1.693, 9.346, 19.813], [1.819, 8.168, 23.491], [3.578, 8.117, 21.54], [0.056, 1.616, 23.127], [2.21, 9.873, 11.318], [3.569, 6.87, 23.128], [5.034, 1.438, 16.868], [8.815, 8.165, 23.505], [1.963, 6.796, 19.738], [1.815, 5.728, 23.551], [1.803, 2.914, 23.494], [5.315, 9.53, 22.024], [0.134, 7.957, 19.402], [8.811, 0.47, 23.553], [3.564, 0.144, 21.733], [5.319, 8.166, 23.503], [6.937, 2.913, 19.394], [1.541, 0.148, 18.095], [5.314, 4.279, 22.036], [7.404, 1.091, 18.652], [3.637, 2.984, 19.515], [2.821, 7.2, 17.426], [3.493, 8.096, 19.269], [5.306, 0.469, 23.551], [8.847, 3.643, 19.707], [1.716, 3.666, 13.612], [7.058, 1.616, 23.135], [0.228, 9.054, 17.622], [8.81, 9.529, 22.026], [5.323, 4.131, 19.964], [8.817, 5.722, 23.557], [3.568, 2.865, 21.547], [1.831, 1.234, 16.435], [3.566, 5.392, 21.743], [3.576, 0.666, 15.527], [9.774, 3.304, 15.26], [5.168, 7.154, 18.664], [10.228, 1.045, 18.5], [8.802, 2.913, 23.511], [7.056, 2.863, 21.55], [1.813, 9.534, 22.02], [2.09, 1.642, 19.324], [0.061, 5.39, 21.742], [5.569, 0.168, 18.387], [5.132, 1.658, 19.618], [0.224, 2.752, 19.393], [5.212, 5.485, 15.611], [6.827, 9.127, 17.69], [9.378, 6.798, 15.649], [1.927, 5.436, 18.127], [1.858, 4.131, 19.906], [0.058, 8.115, 21.542], [7.067, 6.87, 23.134], [1.272, 3.407, 15.428], [7.068, 8.114, 21.545], [6.291, 3.471, 14.742], [3.552, 4.048, 17.754], [0.113, 6.437, 18.067], [8.437, 0.517, 15.867], [8.708, 10.37, 17.614], [4.612, 4.833, 13.143], [0.496, 3.8, 17.747], [2.753, 7.866, 13.107], [4.799, 9.419, 12.287], [6.402, 8.595, 14.319], [8.737, 7.396, 13.626], [5.316, 0.611, 14.194], [8.095, 2.016, 14.279], [0.7, 7.406, 16.19], [8.928, 4.984, 17.098], [9.627, 10.04, 11.604], [4.177, 2.527, 12.754], [2.325, 5.673, 12.535], [5.047, 7.687, 16.267], [6.771, 3.699, 17.555]]}, "notes_on_the_results": {"known_limit": "Where our DFT code holds a lanthanide's 4f shell in the core, it uses pslibrary's PAW files with an added f projector. That projector was set by agreement with VASP, so a repeat in VASP isn't wholly independent. "}, "run_times": ["melt and quench of 2 cells with the learned potential PET-MAD, 64 runs (164 atoms): 2,229 to 6,141 s each on 4 vCPUs (AMD EPYC, Intel Xeon).", "r²SCAN relaxation in our DFT code, 128 runs (164 atoms): 141 to 1,591 s each on 16 vCPUs (AMD EPYC, Intel Xeon).", "HSE06 single point in our DFT code, 4 runs (164 atoms): 401 to 1,098 s each on 16 vCPUs (AMD EPYC, Intel Xeon)."]}